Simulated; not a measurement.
{"formula": "La2MoC2", "space_group": "Pnma", "property": "electric field gradients and quadrupole couplings", "method": {"name": "r²SCAN", "program": "dft", "known_error": "In our tests on 74 crystals, 83 quadrupole couplings of various elements lay typically 10% from the measured ones, and within 25% four times in five, though small ones can be far off."}, "notes": ["The gradients are for atoms at rest. Vzz is the tensor's principal value of largest size. A coupling is the size of eQVzz/h, for the isotope's tabulated quadrupole moment Q (Stone, IAEA, INDC(NDS)-0833, 2021). A site's number counts its element's sites in the structure's order."], "caution": "Some of these results are doubtful; see the notes after them.", "values": {"sites": {"La1": {"Vzz_1e21_V_per_m2": 26.7, "asymmetry": 0.86, "Vzz_axis": "at 84° to its shortest bond (to C)", "isotope": "139La", "quadrupole_coupling_size_MHz": 133, "highest_NQR_line_MHz": 26.3}, "La2": {"Vzz_1e21_V_per_m2": 12.4, "asymmetry": 0.79, "Vzz_axis": "towards a neighbouring C", "isotope": "139La", "quadrupole_coupling_size_MHz": 61.7, "highest_NQR_line_MHz": 12.4}, "Mo": {"Vzz_1e21_V_per_m2": 19.9, "asymmetry": 0.87, "isotope": "95Mo", "quadrupole_coupling_size_MHz": 10.6, "highest_NQR_line_MHz": 2.86}, "C1": {"Vzz_1e21_V_per_m2": -2.18, "asymmetry": 0.16}, "C2": {"Vzz_1e21_V_per_m2": -2.82, "asymmetry": 0.53}}}, "structure": {"cell": {"a": 6.84, "b": 5.508, "c": 10.583}, "sites": [["La", "4c", 0.032, 0.25, 0.2155], ["La", "4c", 0.1911, 0.25, 0.5491], ["Mo", "4c", 0.226, 0.25, 0.8558], ["C", "4c", 0.3011, 0.25, 0.0313], ["C", "4c", 0.4611, 0.25, 0.7427]], "relaxed_in": "r²SCAN", "starting_structure": "a calculated one from the Alexandria database"}, "ground_state": {"method": "r²SCAN", "program": "dft", "energy_above_hull_meV_per_atom": 34, "magnetic_order": "none"}, "notes_on_the_results": {"notes": ["At Mo, C1 and C2, a coarser mesh of k-points may change the gradient by up to a quarter, or by 0.04 × 10²¹ V/m² where it is small.", "Where the asymmetry is near 1, Vzz's sign and axis say little.", "The remaining notes are on the crystal's structure and ground state.", "The crystal lies 34 meV per atom above another structure of this formula, one built by analogy with a form of Pr₂MoC₂, in space group P4_2/mnm."]}, "run_times": {"this_property": ["r²SCAN single point with electric field gradients, 2 runs (20 atoms): 17 s (240 k-points) and 37 s (480 k-points) on 16 vCPUs (Intel Xeon)."]}}